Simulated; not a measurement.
{"formula": "Ti4AsN2", "space_group": "Cmcm", "property": "optical response and colour of a metal", "method": {"name": "r²SCAN", "program": "dft", "known_error": "In our tests on 21 metals, its reflectance near 633 nm missed the measured one by 4 percentage points in the median, but by 19 to 28 in copper, TiN and AuAl₂, and in an earlier test by 38 in VN."}, "notes": ["The spectrum is that of independent particles, without local fields or spin–orbit coupling. The free electrons' damping isn't calculated, but taken as 0.1 eV. The transitions between bands are smeared by 0.1 eV, and their lifetimes, which would smooth peaks and dips, are left out.", "A reflectance is a flat surface's at normal incidence, and the colour is that of its mirror reflection in daylight. They and ε are means over polarisations. The film is free-standing and has that mean ε, and the sunlight is AM1.5G. The sphere is far smaller than the wavelength, and a value for a range is a mean over photon energy.", "The lowest plasmon is taken as the first energy at which ε₁ rises through zero with an ε₂ under 2, or under 5 if that zero is sharp. The strongest peak of energy loss can lie far higher. Over 8 eV ε₁ often grazes zero, so the plasmon can be many eV wide, and another zero could have counted. Its energy hasn't been tested against measurement."], "values": {"unscreened_plasma_energy_of_free_electrons_eV": 2.9, "least_unscreened_plasma_energy_over_polarisations_eV": 1.94, "polarisation_of_plasmon_and_onset": "along a", "lowest_plasmon_eV": 20.11, "interband_onset_eV": null, "reflectance_percent": {"450 nm": 50, "550 nm": 57, "633 nm": 59, "650 nm": 59}, "permittivity_at_633_nm": {"ε1": -4.0, "ε2": 22}, "interband_ε2": {"0.5 eV": 66, "0.75 eV": 54, "1 eV": 49, "1.25 eV": 35, "1.5 eV": 28, "2 eV": 21, "3 eV": 11, "5 eV": 9.3}, "plasmonic_quality_−ε1/ε2_at_633_nm": 0.18, "colour_CIELAB": {"L*": 80, "a*": -1, "b*": 6, "C*": 6}, "sunlight_absorbed_by_an_opaque_piece_percent": 41, "daylight_through_a_10_nm_film_percent": 24, "width_of_hyperbolic_range_eV": 0.0, "absorption_of_a_small_sphere_in_water_um2_per_um3": {"400 to 700 nm": 18, "700 to 1350 nm": 4.6}, "mean_interband_ε2_from_800_to_2500_nm": 45}, "structure": {"cell": {"a": 3.24, "b": 10.078, "c": 10.535}, "sites": [["Ti", "4a", 0, 0, 0], ["Ti", "4c", 0, 0.4192, 0.25], ["Ti", "8f", 0, 0.2593, 0.6043], ["As", "4c", 0, 0.1104, 0.25], ["N", "8f", 0, 0.3655, 0.0622]], "relaxed_in": "r²SCAN", "starting_structure": "a calculated one from the Alexandria database"}, "ground_state": {"method": "r²SCAN", "program": "dft", "energy_above_hull_meV_per_atom": 61, "magnetic_order": "none"}, "notes_on_the_results": {"notes": ["The free electrons' plasma energy is 2.90 eV (3.5 along a, 1.9 along b and 3.0 along c). The plasmon is given for light polarised along a, where the crystal conducts best. That polarisation's ε₁ first rises through zero at 1.70 eV, but with an ε₂ of 21 that is too damped to count as a plasmon. The lowest zero that is sharp, or has little loss, is the plasmon at 20.11 eV.", "Up to 8 eV, the mean ε₂ of the transitions between bands has a local peak of 9.2 at 5.0 eV. For light polarised along a, the ε₂ of the transitions between bands is already over 1 at 0.3 eV, the lowest energy that is looked at, so no onset is given. A clear window, in which it stays under 1 just above the plasmon, is looked for only where the plasmon lies under 5 eV.", "At 633 nm, depending on the polarisation, it reflects 59% along a, 60% along b and 58% along c, a contrast of 2 points.", "Between 0.5 and 5 eV, a small sphere of it in water absorbs with its most prominent peak at 3.60 eV, where its cross-section for each volume is 44 μm² per μm³ and ε is −0.14 + 6.1i for the polarisation that absorbs most. The sphere's plasmon needs ε₁ near −3.5 and a small ε₂.", "From 0.3 eV, the lowest energy that is looked at, to 1.24 eV, ε₁ is negative for one polarisation and positive for another, and that is the widest of several such stretches. But to count as hyperbolic it has to be larger in size than ε₂ in both, and no such range is 0.05 eV wide. Within that stretch it comes nearest at 0.33 eV, where ε is −31 + 133i along a, 36 + 87i along b and −42 + 99i along c."]}, "run_times": {"this_property": ["r²SCAN single point with independent-particle optics (14 atoms, 324 k-points, 170 bands, k·p interpolation between the k-points): 2.2 min on 4 vCPUs (AMD EPYC)."]}}